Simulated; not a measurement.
{"formula": "GeSi", "space_group": "F-43m", "property": "point defect", "of": {"defect": "S on Ge's site"}, "method": {"name": "DD-RSH-CAM supercell at one k-point, with the atoms relaxed from where r²SCAN left them after a search in PBEsol, and corrected for its size, with r²SCAN's changes of energy in a larger supercell of 128 atoms", "program": "Our DFT code for the hybrid's energies, with VASP 6.6.1 for the search and the defect's orbitals, our DFT code for the band gap and the permittivities, our DFT code for the step to the valence-band top, and pydefect 0.10.1 for the correction", "known_error": "This sort of defect wasn't checked systematically, but donors' levels deeper than 0.1 eV were 0.4 eV from measured ones on average, and anion vacancies' 0.2 eV; those tests had no larger supercell and no relaxation in the hybrid. This method failed a later check on impurities of many sorts, though it would have passed without the cases in Ge. It missed 6 of 24 measured levels, and we allowed at most a fifth. With each missed one put at a band edge, it was off by 19% of the gap on average, and a guess of mid-gap by 28%. That leaves out 82 more, which it hadn't settled or hadn't been run for. Of the 17 in hosts other than Ge it missed 3, and was off by 14%, against that guess's 25%. Any check of this hybrid's levels against measurement, here or in the notes, used r²SCAN's step from the supercell's highest filled level to the valence-band top. None was repeated with the hybrid's own step, which is used here. That step is calculated in our DFT code. Those checks against measurement, and any on this hybrid's levels in the notes, took its energies from VASP, and weren't repeated with our DFT code's, which are used here."}, "notes": ["Charges from +2 to 0 were calculated, in a supercell of 54 atoms whose images lie 11.8 Å apart. There, at one mean-value k-point, away from Γ, VASP relaxed eleven defect structures with PBEsol, and then, with r²SCAN, the best at each charge that the defect held. A relaxation stops, often at its first step in the second functional, once it is predicted to gain under 4 meV more in the first or 8 meV in the second, and that gain is counted. One that runs out of steps may have up to 50 meV left. The size correction (after Kumagai and Oba) uses a static permittivity of 13.0.", "Only the nearest neighbours are listed, so longer bonds may be left out."], "caution": "Some of these results are doubtful; see the notes after them.", "structure": {"cell": {"a": 5.545}, "sites": [["Ge", "4a", 0, 0, 0], ["Si", "4c", 0.25, 0.25, 0.25]], "relaxed_in": "r²SCAN", "starting_structure": "a calculated one from the Materials Project"}, "values": {"host_band_gap_eV": 1.01, "stable_charges": [2, 1, 0], "further_charges_may_be_stable": true, "transition_levels": [{"charges": "+2/+1", "above_valence_band_eV": 0.25, "below_conduction_band_eV": 0.76}, {"charges": "+1/0", "above_valence_band_eV": 0.64, "below_conduction_band_eV": 0.37}], "capture_of_a_carrier": {"charge_before": 0, "captures": "hole", "zero_phonon_line_eV": 0.64, "relaxation_energy_eV": 0.08, "mean_phonon_energy_meV": null, "huang_rhys_factor": null, "classical_barrier_to_nonradiative_capture_eV": null, "emission_peak_if_radiative_eV": 0.56, "emission_width_at_300_K_eV": 0.15}}, "ground_state": {"method": "r²SCAN", "program": "our DFT code", "energy_above_hull_meV_per_atom": 13, "magnetic_order": "none"}, "notes_on_the_results": {"notes": ["VASP then relaxed the perfect cell and three of the defect's structures in DD-RSH-CAM, on the same lattice. The perfect cell's atoms hardly moved. The valence-band top is the perfect cell's highest level, moved by DD-RSH-CAM's own step from its k-point to the true top, and the gap of 1.0 eV is DD-RSH-CAM's by our DFT code. The step from the perfect cell's highest filled level to the valence-band top is 0.23 eV, by two DD-RSH-CAM runs in our DFT code on r²SCAN's structures: the perfect supercell at its one k-point, and the crystal's own cell on a k-mesh. Having only one k-point shifts that level, usually downwards through the exact exchange, and counting the step from it cancels that error. DD-RSH-CAM's share of exact exchange falls from 100% at short range to 8% at long range, which is the inverse of the crystal's electronic permittivity, and is half way between at 0.4 Å. Our DFT code then relaxed each of VASP's DD-RSH-CAM supercells further, with its own PAW files, starting from VASP's spins, and sought no other spin. The hybrid's structures, energies and forces, the potentials for its size corrections and the perfect cell's moves, gain and levels are all our DFT code's. VASP's runs give only the shapes and heights of the defect's orbitals, which decide whether a state counts, and the atoms' shares of the spin.", "With r²SCAN, VASP also relaxed the states that are stable or nearly so in a larger supercell, of 128 atoms whose images lie 15.7 Å apart, and corrected them likewise. That changed their energies by −0.04 eV at +2, +0.07 eV at +1 and +0.09 eV at 0. DD-RSH-CAM wasn't run in that cell, and its energies at those charges are given the same changes. A still larger cell might move a level by up to as much again, either way.", "As the Fermi level rises through the gap, the defect's charge goes from +2 to +1, then 0. (+2/+1) lies 0.25 eV above the valence-band top and 0.76 eV below the conduction-band bottom. (+1/0) lies 0.64 eV above the valence-band top and 0.37 eV below the conduction-band bottom. No negative state was found to be stable in the gap.", "Counting from the valence-band top, the study from r²SCAN's energies, in HSE06's gap of 1.1 eV, has (+2/+1) at 0.25 eV; (+1/0) at 0.73 eV. That puts (+2/+1) 0.85 eV and (+1/0) 0.37 eV below HSE06's conduction-band bottom.", "At a charge of +2, it has 4 Si at 2.42 to 2.48 Å, where Ge had 4 Si at 2.40 Å. At a charge of +1, with one unpaired electron and 64% of the atoms' spin on two Si and one S, it has 4 Si at 2.39 to 2.50 Å, where Ge had 4 Si at 2.40 Å. At a charge of 0, it has 4 Si at 2.36 to 2.51 Å, where Ge had 4 Si at 2.40 Å.", "At a charge of 0 the defect can capture a hole from the valence-band top, which frees 0.64 eV. The atoms then move, and give 0.08 eV to phonons, so the emission peaks at 0.56 eV. They relax too little within the cell for the phonons' energy to be told from noise, but by a classical estimate the band is 0.15 eV wide at half its height at 300 K. As it came, that energy is 36 meV, for a Huang–Rhys factor of 2.2, which is only for information. The two states' parabolas cross 1.0 eV up, which is the classical barrier to capture without light. Any error in DD-RSH-CAM's gap passes into these energies. With so little relaxation the barrier can't be told from noise either. This hybrid's light wasn't checked against measurement.", "No run was made at a negative charge, since the search stops where PBEsol shows no level of the defect's own for more electrons, so such a state isn't ruled out. That near the valence-band top, and at so high a charge, (+2/+1) may not lie in the gap at all, given the error of the correction for the cell's size.", "Another form of this crystal is 5 meV per atom lower, so this one may be unstable to a distortion that this supercell can't hold.", "The remaining notes are on the crystal's structure and ground state.", "At its size, the gap in r²SCAN is typically 20 to 40% too narrow, by our tests, and can be under half the real one."]}, "run_times": {"this_property": ["Our DFT code, r²SCAN DFPT permittivity and Born charges with their ground state (2 atoms, 7×7×7 k-mesh, 10×10×10 k-mesh for the density and further k-points of its own for the field's response): 20 s on 4 vCPUs (Intel Xeon Platinum 8488C).", "Our DFT code, RPA@r²SCAN dielectric matrix at one q-point with its ground state (2 atoms, 2×2×2 k-mesh, 383 empty bands, 150 eV screening cutoff): 2 s on 4 vCPUs (AMD EPYC).", "Our DFT code, DD-RSH-CAM single point (2 atoms, 7×7×7 k-mesh): 4 s on 16 vCPUs (AMD EPYC).", "Our DFT code, DD-RSH-CAM's screened stand-in single point with band energies (2 atoms, 7×7×7 k-mesh, bands at 3 k-points): 7 s on 16 vCPUs (AMD EPYC).", "Our DFT code, r²SCAN single point (2 atoms, 6×6×6 k-mesh): 2 s on 4 vCPUs (AMD EPYC 9R05).", "Our DFT code, HSE06 single point with band energies (2 atoms, 7×7×7 k-mesh, bands at 3 k-points): 6 s on 16 vCPUs (AMD EPYC).", "Our DFT code, r²SCAN single point with band energies (2 atoms, 432 k-points, bands at 4 k-points): 3 s on 4 vCPUs (Intel Xeon 6975P-C).", "Our DFT code, r²SCAN DFPT Γ-point phonons, permittivity and Born charges with their ground state (2 atoms, 7×7×7 k-mesh, 10×10×10 k-mesh for the density and further k-points of its own for the field's response): 12 s on 4 vCPUs (Intel Xeon 6975P-C).", "pydefect, finite-size charge corrections, 15 runs: 1 to 4 s each on 4 vCPUs, summing to 34 s.", "Our DFT code, DD-RSH-CAM single point of the perfect supercell for the step to the valence-band top (54 atoms, 1 k-point): 11 s on 16 vCPUs (Intel Xeon).", "Our DFT code, DD-RSH-CAM single point with band edges for the step to the valence-band top (2 atoms, 576 k-points): 10 s on 16 vCPUs (Intel Xeon).", "Our DFT code, DD-RSH-CAM single point of a supercell, 2 runs (54 atoms, 1 k-point): 41 s and 85 s (spin-polarised) on 4 vCPUs (Intel Xeon).", "Our DFT code, DD-RSH-CAM further relaxation of a supercell's atoms, 4 runs (54 atoms, 1 k-point): from 63 s (1 step) to 4.5 min (spin-polarised, 2 steps) on 4 vCPUs (Intel Xeon), summing to 9.2 min.", "Its runs, timed or not, include those on the perfect crystal, and the semilocal search for the defect's structures."]}}